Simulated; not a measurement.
{"formula": "RbTlCa2F6", "space_group": "Fm-3m", "property": "effective masses", "method": {"name": "r²SCAN without spin–orbit coupling or phonons, as the bare bands' conductivity masses, averaged over each edge's carriers at 300 K", "program": "The DFT code and BoltzTraP2 26.3.1", "known_error": "Without spin–orbit coupling, masses in compounds of Tl, Pb, Bi, Po or At can be far off, and in our tests on two lead chalcogenides were about four times the measured ones or more."}, "notes": ["The distance to the next band is the least at one k-point, among the states within 0.1 eV of the edge.", "Spin–orbit coupling on its heavy atoms can change the masses markedly.", "The remaining notes are on the crystal's structure and ground state.", "Without spin–orbit coupling, the gap in r²SCAN of a halide of Tl or Pb is typically about 10% too narrow.", "With spin–orbit coupling a gap in r²SCAN is usually too narrow, so it needn't be nearer the real one than the gap without."], "caution": "Some of these results are doubtful; see the notes after them.", "structure": {"cell": {"a": 8.892}, "sites": [["Rb", "4a", 0, 0, 0], ["Tl", "4b", 0.5, 0.5, 0.5], ["Ca", "8c", 0.25, 0.25, 0.25], ["F", "24d", 0, 0.25, 0.25]], "relaxed_in": "r²SCAN", "starting_structure": "a calculated one, made by putting other elements into a structure from the Materials Project or the Crystallography Open Database and relaxing it with the learned potential PET-OMat"}, "values": {"electron_mass_mₑ": 0.8, "electron_density_of_states_mass_mₑ": 2.2, "effective_density_of_conduction_states_at_300_K_per_cm3": 8.4e+19, "conduction_bottom_at": "L", "distance_to_the_next_conduction_band_eV": 0.81, "hole_mass_mₑ": 2.1, "hole_density_of_states_mass_mₑ": 9.1, "effective_density_of_valence_states_at_300_K_per_cm3": 6.9e+20, "valence_top_at": "X", "distance_to_the_next_valence_band_eV": 0.7}, "ground_state": {"method": "r²SCAN", "program": "dft", "energy_above_hull_meV_per_atom": 21, "magnetic_order": "none"}, "notes_on_the_results": {"notes": ["With spin–orbit coupling the conduction bottom is at X, so the electrons' masses may differ from these."]}, "run_times": {"this_property": ["r²SCAN single point with band energies, 3 runs (10 atoms, 4×4×4 k-mesh): from 8 s (bands at 12 k-points) to 11 s (bands at 101 k-points) on 4 vCPUs (Intel Xeon), summing to 29 s.", "r²SCAN single point with band energies, 3 runs (10 atoms, 4×4×4 k-mesh): from 7 s (bands at 248 k-points) to 9 s (bands at 320 k-points) on 16 vCPUs (Intel Xeon), summing to 24 s.", "BoltzTraP2, band interpolation and Boltzmann transport (10 atoms, 3 bands, 349 irreducible k-points): 10 s on 4 vCPUs (AMD EPYC).", "Together these used 9.0 vCPU-minutes."]}}